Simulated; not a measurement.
{"formula": "Ac3Al2RhO9", "space_group": "P-3m1", "property": "vacancy", "of": {"defect": "Ac vacancy", "site": ["Ac", "2d", "1/3", "2/3", 0.8371], "charge": 0}, "method": {"name": "r²SCAN supercell, relaxed in a fixed cell", "program": "dft", "known_error": "In 25 pure metals the vacancy's energy was 0.3 eV from the measured one on average and up to 1.1 eV off, and five vacancies other than O's in compounds with a gap were 0.2 to 1.1 eV too low; no alloy or metallic compound was checked, and of magnetic compounds only two oxides, whose O vacancies were 0.3 and 0.9 eV too high."}, "notes": ["It is in a supercell of 120 atoms that repeats every 11.0 Å.", "In the compound the chemical potential of Ac is at most its element's, and wherever it is lower, the vacancy costs less by as much.", "Only the neutral defect was calculated, though in a crystal with a gap a charged one may cost less.", "An element's sites are numbered in the order in which the structure lists them.", "The values leave out spin–orbit coupling.", "The remaining notes are on the crystal's structure and ground state.", "In our tests on compounds of Rh, Ir, Pd, Pt or Au with oxygen or a halogen, the gap in r²SCAN was typically 30 to 50% narrower than HSE06's, which may itself be too wide."], "caution": "Some of these results are doubtful; see the notes after them.", "values": {"formation_energy_with_its_atom_put_in_its_element_eV": 9.03, "the_same_with_no_atom_moved_eV": 11.64, "element_as": "fcc Ac (space group Fm-3m)", "change_of_net_moment_muB": null}, "structure": {"cell": {"a": 5.517, "c": 6.782}, "sites": [["Al", "2d", "1/3", "2/3", 0.3425], ["Rh", "1a", 0, 0, 0], ["Ac", "1b", 0, 0, 0.5], ["Ac", "2d", "1/3", "2/3", 0.8371], ["O", "3f", 0.5, 0, 0.5], ["O", "6i", 0.1723, 0.8277, 0.1756]], "relaxed_in": "r²SCAN", "starting_structure": "a calculated one from the Alexandria database"}, "ground_state": {"method": "r²SCAN", "program": "dft", "energy_above_hull_meV_per_atom": 3, "magnetic_order": "none"}, "notes_on_the_results": {"notes": ["Of the sites that DFT relaxed, the cheapest is Ac2.", "Relaxing moves the nearest atoms: 12 O by 0.12 Å outwards on average.", "It has no moment in this cell, where both spins share an odd number of electrons equally, though a lone vacancy would have at least one unpaired. A state with 3.0 μB lies 0.09 eV lower in this cell. It was set aside, since it lies higher once each has its estimated correction for band filling. That estimate is rough for such a vacancy, so its moment is unsure. The crystal's gap in r²SCAN is 2.17 eV, and the vacancy leaves 3.0 holes in the valence band or near it. Electrons or holes crowd the band of so small a cell, and an estimate of that, 0.85 eV, has been taken off the energy. Even so, the vacancy's energy can lie 0.5 eV from a lone one's.", "Many real oxides, nitrides and halides trap a hole on one or two anions beside a cation's vacancy, and a functional without exact exchange tends to spread it. So such a vacancy's empty levels may lie much deeper in the gap, and nothing here shows that it is a shallow acceptor.", "A learned potential (PET-OMat) gave DFT its first guesses. It finds the crystal itself ready to distort, which may be its own error, so it didn't look for other minima, and one may be lower. 13 further starting structures for DFT had a new bond between two of the vacancy's anions, or one anion moved into the empty site. Those gave no clearly lower form. Also relaxed: Ac1 from its first guess, 0.21 eV higher (its largest move is O's 0.15 Å); Ac1 from a starting structure with bonded anions, 4.31 eV higher (its largest move is O's 0.84 Å and its shortest new contact is O–O at 1.46 Å); Ac2 from a starting structure with bonded anions, 4.34 eV higher (its largest move is O's 0.66 Å and its shortest new contact is O–O at 1.55 Å)."]}, "run_times": {"this_property": ["The learned potential PET-OMat, relaxations of a supercell with a vacancy (119 atoms, 2 defect positions): 92 s on 16 vCPUs (AMD EPYC).", "r²SCAN relaxation in a fixed cell, 31 runs (9 k-points): from 4.5 min (119 atoms, 7 steps) to 2.2 h (119 atoms, 16 steps) on 16 vCPUs, summing to 22 h.", "r²SCAN single point, 34 runs (119 atoms): from 55 s (9 k-points) to 26 min (9 k-points, spin-polarised) on 16 vCPUs, summing to 6.8 h.", "r²SCAN single point, 2 runs (15 atoms): 16 s (72 k-points) and 21 s (144 k-points) on 4 vCPUs (Intel Xeon).", "Together these used 460 vCPU-hours.", "Its runs, timed or not, include those on the perfect crystal, but not any shared ones behind its element's energy."]}}